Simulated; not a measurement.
{"formula": "V2NiRh3", "space_group": "Cmmm", "property": "surface energy and work function", "of": {"face": "(1 1 0)", "terminations": ["Ni, with Rh at 0.60 Å beneath it as cut", "Rh, with V at 0.62 Å, Rh at 1.21 Å and V at 1.79 Å beneath it as cut"]}, "method": {"name": "r²SCAN on a slab", "program": "dft", "known_error": "In our r²SCAN tests on four faces of Fe and Ni, work functions were 0.25 to 1.0 eV too low, and Fe's mean surface energy matched measurement; other magnets' are untested."}, "notes": ["The slab was started in the crystal's magnetic order, and no other was tried at the face.", "The surface stress is rough: in our test on one face of a metal, it went from 0.8 to 1.9 N/m with the mesh and the thickness.", "The moments are sizes, for each element's outermost atoms, however deep those lie. Each is within a sphere whose radius is about 0.4 of its atom's shortest bond, so a change in that bond at the face changes the value by that alone.", "The slab's two sides differ, so its energy and stress are their means, and any pair of numbers is in the order of the terminations.", "The slab is bare and stoichiometric. A learned potential (PET-OMat) chose its cut and starting positions, from which r²SCAN relaxed it, with its middle held. A reconstruction may have been missed, and no other thickness was tried.", "The remaining notes are on the crystal's structure and ground state.", "r²SCAN can give a metal moments that are too large, or that the real one lacks, and can choose the wrong order."], "structure": {"cell": {"a": 3.816, "b": 11.431, "c": 3.57}, "sites": [["V", "4i", 0, 0.3386, 0], ["Ni", "2a", 0, 0, 0], ["Rh", "2c", 0.5, 0, 0.5], ["Rh", "4j", 0, 0.1662, 0.5]], "relaxed_in": "r²SCAN", "starting_structure": "a calculated one from the Alexandria database", "slab": {"atoms": 18, "thickness_A": 10.9, "surface_cell": {"a": 3.57, "b": 6.03, "gamma": 90.0}}}, "values": {"mean_surface_energy_J_per_m2": 2.78, "work_function_eV": [4.48, 4.34], "mean_tensile_surface_stress_averaged_over_directions_N_per_m": 2.6, "outer_atoms_move_out_from_slab_middle_A": [{"Ni": -0.18}, {"Rh": -0.07}], "moment_within_spheres_of_topmost_atoms_μB": [{"V": 1.25}, {"V": 1.46}], "their_moment_within_spheres_in_the_crystal_μB": [{"V": 0.82}, {"V": 0.82}]}, "ground_state": {"method": "r²SCAN", "program": "dft", "energy_above_hull_meV_per_atom": 5, "magnetic_order": "ferrimagnetic"}, "notes_on_the_results": {"notes": ["The cut breaks 18.6 Ni–Rh (2.61 Å), 18.6 V–Rh (2.61 Å), 13.9 Rh–Rh (2.69 to 2.70 Å), 9.3 V–Ni (2.65 Å) and 4.6 V–V (2.78 Å) bonds per nm², for the two new faces together.", "Another cut of this face gives 2.78 J/m²."]}, "run_times": {"this_property": ["The learned potential PET-OMat, first guess at the structure, which DFT may not use (6 atoms): 8 s on 4 vCPUs (AMD EPYC).", "The learned potential PET-OMat, screening and relaxations of candidate slabs, 3 runs (at most 96 atoms): from 34 s (1 face) to 2.8 min (13 faces) on 16 vCPUs (AMD EPYC), summing to 4.0 min.", "r²SCAN relaxation in a fixed cell, 4 runs (spin-polarised, cell with vacuum): from 67 s (12 atoms, 110 k-points, 5 steps) to 2.4 min (30 atoms, 42 k-points, 5 steps) on 16 vCPUs (Intel Xeon), summing to 7.4 min.", "r²SCAN single point, 8 runs (spin-polarised): from 25 s (6 atoms, 2,592 k-points) to 3.0 min (30 atoms, 88 k-points, cell with vacuum) on 16 vCPUs, summing to 14 min.", "Together these used 6.7 vCPU-hours.", "These runs were for 4 cuts of its faces together."]}}